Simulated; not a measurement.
{"formula": "LaCuOS", "space_group": "P4/nmm", "property": "relaxed structure and ground state", "method": {"name": "PBE", "program": "dft", "in_general": "The crystal is relaxed with density functional theory in a plane-wave PAW code, using PBE, a GGA functional, with spin. DFT starts from a learned potential's guess (PET-MAD or PET-OMat) where that lies near the starting structure, and from the starting structure too where the guess goes far. A few collinear magnetic orders are tried wherever a moment survives, and the relaxation keeps the starting symmetry unless such an order lowers it. All this is at 0 K, for perfectly ordered crystals, without zero-point energy, spin–orbit coupling, a Hubbard U or long-range dispersion forces."}, "structure": {"origin_choice": 2, "cell": {"a": 3.997, "c": 8.56}, "sites": [["La", "2c", 0.25, 0.25, 0.3519], ["Cu", "2a", 0.75, 0.25, 0], ["O", "2b", 0.75, 0.25, 0.5], ["S", "2c", 0.25, 0.25, 0.8405]], "relaxed_in": "PBE", "starting_structure": "a measured one from the Crystallography Open Database", "before_relaxation": {"space_group": "P4/nmm", "origin_choice": 2, "cell": {"a": 3.996, "c": 8.517}, "sites": [["La", "2c", 0.25, 0.25, 0.3522], ["Cu", "2a", 0.75, 0.25, 0], ["O", "2b", 0.75, 0.25, 0.5], ["S", "2c", 0.25, 0.25, 0.839]]}}, "values": {"volume_Å3_per_atom": 17.09, "density_g_per_cm3": 6.08, "formation_energy_eV_per_atom": -2.042, "band_gap_eV": 1.66, "least_direct_gap_eV": 1.66, "magnetic_order": "none"}, "measured": ["Measured at an unlisted temperature: a = 3.996 Å and c = 8.517 Å (Ueda and Hosono, Thin Solid Films 411, 115, 2002; COD 1532334). The relaxed volume is 0.6% larger. In the measured cell, the relaxed fractional coordinates put every atom within 0.02 Å of its measured place."], "notes_on_the_results": {"notes": ["Relaxed LaCuOS: space group P4/nmm, 8 atoms in the primitive cell, 17.09 Å³ per atom, 6.08 g/cm³", "Neighbours: La has 4 O at 2.37 Å and 4 S at 3.27 Å. Cu has 4 S at 2.42 Å and 4 Cu at 2.83 Å [CuS₄ tetrahedron]. O has 4 La at 2.37 Å. S has 4 Cu at 2.42 Å and 4 La at 3.27 Å. The shortest La–Cu distance is 3.61 Å and La–La 3.80 Å.", "Formation energy: −2.042 eV per atom, from double hcp La (space group P6_3/mmc), fcc Cu (space group Fm-3m), O₂ molecules and orthorhombic S₈ (space group Fddd).", "Magnetism: no moments survive from a start with parallel spins.", "Band gap (PBE): 1.66 eV, direct, at Γ."]}, "run_times": {"this_calculation": ["PBE single point, 2 runs (8 atoms): 6 s (64 k-points, spin-polarised) and 8 s (294 k-points) on 4 vCPUs (Intel Xeon).", "PBE relaxation (8 atoms, 64 k-points, 6 steps): 8 s on 4 vCPUs (Intel Xeon).", "PBE single point with band energies, 2 runs (8 atoms, 64 k-points): 5 s (bands at 3 k-points) and 7 s (bands at 63 k-points) on 4 vCPUs (Intel Xeon).", "Together these used 2.3 vCPU-minutes."]}}